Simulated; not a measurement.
{"formula": "Mg2ZnTe3", "space_group": "Cc", "property": "piezoelectric response", "method": {"name": "r²SCAN+rVV10, from the Berry phases and stresses of strained cells, the Born charges and the vibrations at Γ, at 0 K, with the response to a field in r²SCAN", "program": "dft", "known_error": "In our tests of r²SCAN on three crystals like wurtzite, d₃₃ was 2 to 20% from the measured one, and a soft crystal's coefficients, or those whose electrons' and atoms' parts largely cancel, can be much further off."}, "notes": ["The coefficients are the independent ones of one domain, in Voigt's notation, with x along a and y in the plane of a and b. e is for a held strain, and d for a free crystal.", "The values leave out spin–orbit coupling.", "The remaining notes are on the crystal's structure and ground state.", "The gap in r²SCAN+rVV10 is typically 20 to 30% too narrow, by our tests.", "With spin–orbit coupling a gap in r²SCAN+rVV10 is usually too narrow, so it needn't be nearer the real one than the gap without."], "caution": "Some of these results are doubtful; see the notes after them.", "structure": {"cell": {"a": 7.737, "b": 13.444, "c": 7.714, "beta": 109.17}, "sites": [["Mg", "4a", 0, 0.0841, 0], ["Mg", "4a", 0.0006, 0.253, 0.5006], ["Zn", "4a", 0.0012, 0.4199, 0.0014], ["Te", "4a", 0.3633, 0.4159, 0.1189], ["Te", "4a", 0.3799, 0.2421, 0.6199], ["Te", "4a", 0.3824, 0.077, 0.1364]], "relaxed_in": "r²SCAN+rVV10", "starting_structure": "a calculated one from the Alexandria database"}, "values": {"largest_longitudinal_e_C_per_m2": 0.11, "largest_longitudinal_d_pC_per_N": 2.4, "largest_shear_d_pC_per_N": 4.3, "size_of_hydrostatic_d_pC_per_N": 0.1, "largest_longitudinal_g_mV_m_per_N": 32.8, "largest_thickness_coupling_k2_percent": 0.2, "largest_shear_thickness_coupling_k2_percent": 0.5, "largest_clamped_film_e31f_C_per_m2": 0.1, "largest_harvesting_figure_GPa": 0.1, "e_C_per_m2": {"e11": 0.07, "e12": -0.08, "e13": 0.0, "e15": 0.05, "e24": 0.05, "e26": -0.07, "e31": 0.05, "e32": 0.05, "e33": -0.11, "e35": 0.0}, "d_pC_per_N": {"d11": 1.7, "d12": -1.8, "d13": 0.1, "d15": 2.1, "d24": 2.1, "d26": -3.3, "d31": 1.1, "d32": 1.2, "d33": -2.4, "d35": -0.3}, "elastic_constants_GPa": {"C11": 67.9, "C12": 32.4, "C13": 27.4, "C22": 68.0, "C23": 28.3, "C33": 71.6, "C44": 14.4, "C55": 13.8, "C66": 18.0, "C15": 6.3, "C25": -5.6, "C35": -0.1, "C46": -5.9}}, "ground_state": {"method": "r²SCAN+rVV10", "program": "dft", "energy_above_hull_meV_per_atom": 14, "magnetic_order": "none"}, "notes_on_the_results": {"notes": ["The longitudinal e is largest in size along (x, y, z) = (0.01, 0.00, 1.00), at −0.11 C/m². Of that, +0.56 comes from the electrons with the atoms held, and −0.67 from the atoms' shifts.", "A plate's most nearly longitudinal thickness vibration has a coupling k² of up to 0.2%, with the plate's normal along (x, y, z) = (0.01, 0.00, 1.00). Along it, the static permittivity with the cell held is 8.2, and the stiffness against stretching is 72 GPa. A shear thickness vibration's k² is up to 0.5%, with the normal along (x, y, z) = (−0.28, 0.50, 0.82). Its motion is along (x, y, z) = (−0.40, 0.71, −0.58), with an e of 0.09 C/m² in size and a stiffness at zero field of 22.0 GPa. The static permittivity along that normal is 8.2.", "In a film that its substrate holds in the plane, the transverse coefficient e₃₁,f, which is the charge on its faces for a stretch in the plane, is up to 0.10 C/m² in size, with the film's normal along (x, y, z) = (0.96, 0.00, 0.30). With that normal, e₃₁,f is −0.10 C/m² for a stretch along (x, y, z) = (0.00, 1.00, 0.00), against −0.09 for one across that. Of the −0.10, +0.50 comes from the electrons with the atoms held, and −0.60 from the atoms' shifts. The harvesting figure e₃₁,f²/ε is up to 0.1 GPa, with the normal along (x, y, z) = (0.96, 0.00, 0.30), where the film's relative permittivity is 8.2.", "In size, the largest longitudinal d is 2.4 pC/N, along (x, y, z) = (0.02, 0.00, 1.00). The largest voltage coefficient g of a plate with electrodes on its faces, which is d over the free crystal's permittivity, both along its normal, is 32.8 mV m/N, along (x, y, z) = (0.02, 0.00, 1.00). The largest shear coefficient of any cut is 4.3 pC/N in size, with the field along (x, y, z) = (−0.81, 0.00, 0.58), and the shear in the plane normal to the field. The hydrostatic coefficient, which is the polarisation that an equal pressure on all sides gives, is 0.1 pC/N in size.", "The electrons' and the atoms' parts largely cancel, so e and the figures that follow from it are rough."]}, "run_times": {"this_property": ["r²SCAN+rVV10 finite-difference Γ-point phonons with their ground state (12 atoms, 36 k-points): 2.6 min on 16 vCPUs (AMD EPYC).", "r²SCAN DFPT permittivity and Born charges with their ground state (12 atoms, 36 k-points, 36-point k-mesh for the density and further k-points of its own for the field's response): 7.0 min on 4 vCPUs (Intel Xeon Platinum 8259CL).", "r²SCAN+rVV10 single point with Berry-phase polarisation, 5 runs (12 atoms, 4×4×4 k-mesh): 66 to 85 s each on 4 vCPUs (AMD EPYC), summing to 5.9 min.", "r²SCAN+rVV10 single point with Berry-phase polarisation, 4 runs (12 atoms, 4×4×4 k-mesh): 47 to 62 s each on 16 vCPUs (AMD EPYC), summing to 3.8 min.", "Together these used 2.6 vCPU-hours."]}}